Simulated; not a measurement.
{"fragment": "SiH2I2", "formula": "SiH2I2", "covered_by": "Si*, 12 in the cell, or 7.6 a nm²", "face": "IrSi(011)", "about": "Part of a network of reactions for the thermal atomic layer deposition of IrSi on itself. The slab was cut from the crystal at rev-vdW-DF2's lattice (a = 5.556, b = 3.295, c = 6.265 Å), and is 7.4 Å thick, with its lowest 50% of atoms held and Si outermost. In rev-vdW-DF2 it had the lowest surface energy, by only 1 to 3%, of 38 endings of 9 low-index faces that aren't polar, each in its smallest cell, at chemical potentials midway between those of the film's equilibria with its two neighbouring solids. In rev-vdW-DF2's tests of this slab with Cl, CO and an adatom, a finer k-mesh than the energies' moved an energy of adsorption by up to 0.03 eV (1.6%), and more held layers by 0.07 eV (4.1%), where the percentages are of those energies' mean size.", "method": "Plane-wave PAW DFT in our DFT code. rev-vdW-DF2 made the structures and vibrations, from starts that learned potentials proposed, and r²SCAN+rVV10, optB88-vdW and RPBE are single points on those structures. optB88-vdW is close kin to rev-vdW-DF2, so their agreement shows little. RPBE has no dispersion, so it binds large fragments too weakly, to the slab and to each other. A star marks what is adsorbed. Energies are electronic, with no zero-point energy unless they say so. PET-MAD ran with D3 dispersion. The slab is Ir48Si48, with its lowest 48 atoms held, in a cell of 1.57 nm² by 27.5 Å, with a dipole correction. Its k-mesh is 2×2 shifted for structures and 2×2 shifted for energies, which are extrapolated from a Gaussian smearing of 0.2 eV. Each energy had a search for lower electronic states. rev-vdW-DF2's also tested for a magnet, and the other methods have spin only where it found one. In a bond or a structure the slab's atoms are marked (s) and the layer's (l), and z is from the slab's highest atom under the layer alone. Atoms count as bonded within 1.22 times the sum of their covalent radii plus 0.1 Å, and hollows of different stacking aren't told apart. Wavenumbers are with the slab held still, so by the reduced mass the stretch of a bond to one of its atoms is too low, by up to about half where that atom is much the lighter. The layer is held still too, so the stretch of a heavy atom's bond to one of its light atoms can be several times too low. The layer serves as the surface. Its atoms stay near their places in the lowest arrangement found in which all touch the slab, and none of the slab's moves by over about 1.8 Å. Each energy is taken against that layer alone. Whatever the equation names is added to the whole layer. Whether such a layer would form, or last at a process's temperature, isn't tested here.", "the_layer_alone_in_rev-vdW-DF2": {"copies_by_their_bonds": {"Si to 2 Ir and 1 Si": 8, "Si to 2 Ir": 4}, "contacts_of_bonding_length_between_copies": {"Si–Si": 12}}, "known_errors": ["Against 9 binding energies of H, O and small molecules on Ru, Rh and Ir, derived from measurements, the mean absolute error was 0.33 eV (29% of the mean size) in rev-vdW-DF2, 0.49 (43%) in r²SCAN+rVV10, 0.33 (29%) in optB88-vdW and 0.29 (25%) in RPBE. In rev-vdW-DF2, all of them were too strong. RPBE's error is mostly that of NH₃ and two alkanes, which it binds too weakly or not at all. In rev-vdW-DF2, 7 differences between them of over 0.2 eV (0.61 on average) were 25% off, and 100% had the right sign. So rev-vdW-DF2 missed our pass mark (0.2 eV and 25%, with differences under 50% off and 85% right in sign). Trends between faces are barely tested. No measured case had a halogen, a precursor or a large ligand, or was on Mo or a compound.", "That check is of clean faces. Among spectators only two values were checked, water's binding among O on Ru and CO's barrier to burning among O on Rh (with 0.44 of a layer, against the measured 0.5), and the mean absolute error was 0.18 eV (20% of the mean size) in rev-vdW-DF2, 0.33 (37%) in r²SCAN+rVV10, 0.18 (21%) in optB88-vdW and 0.27 (30%) in RPBE. These are too few for a pass.", "A lower arrangement may exist. A fragment that is no step's reactant has seldom had such a start.", "Of 161 random states and tops on covered faces, a search twice as long from another seed found one lower by over 0.1 eV for 29 (18%), by 1.12 eV at most, and only a higher one for 25. It found one for 1 of the 2 that had none.", "In 14 random cases with no spin in the narrower cells, VASP's r²SCAN+rVV10 gave the saddles' heights over their two ends within 0.008 eV of this program's on average (1.0% of their mean size), and 0.04 eV at worst."], "search": "The learned potential PET-MAD relaxed 112 starts, and then 64 changes to the lowest. The starts brought the free molecule down onto the layer, so a lower form may lie behind a barrier. Another learned potential relaxed the lowest again, with more starts. DFT relaxed 5 of the proposed structures.", "reaction": "SiH2I2(g) → SiH2I2*", "its_energy_eV": {"covered": {"rev-vdW-DF2": -0.61, "r²SCAN+rVV10": -0.63, "optB88-vdW": -0.69, "RPBE": 0.26, "range": "0.95 eV, 174% of their mean size (0.08 eV without RPBE)", "signs": "differ, but only by RPBE's"}, "clean": {"rev-vdW-DF2": -0.75, "r²SCAN+rVV10": -0.85, "optB88-vdW": -0.8, "RPBE": 0.25}}, "rise_from_the_clean_face_eV": {"rev-vdW-DF2": 0.14, "r²SCAN+rVV10": 0.22, "optB88-vdW": 0.1, "RPBE": 0.01, "range": "0.21 eV, 179% of their mean size (0.12 eV without RPBE)", "signs": "too near zero to tell"}, "in_rev-vdW-DF2": {"bonded": "no bond to the slab", "bonded_on_the_clean_face": "I to 1 Si", "bonds_to_the_slab_Å": "none, and the nearest contact is 3.39 Å", "own_bonds_Å": {"I1–Si2": 2.47, "Si2–H3": 1.49, "Si2–H4": 1.49, "Si2–I5": 2.47}, "bader_charge_e": 0.01, "bader_charges_e": {"I1": -0.48, "Si2": 2.23, "H3": -0.62, "H4": -0.62, "I5": -0.49}, "work_function_eV": {"the_layer_alone": 4.72, "with_it": 4.49}, "wavenumbers_cm-1": "11 14 20 30 41 70 84 295 362 460 638 747 876 2168 2196", "structure_Å": "I1 0.00 0.00 3.53; Si2 -1.99 0.88 4.70; H3 -1.66 0.89 6.15; H4 -3.14 -0.01 4.38; I5 -2.63 3.20 4.12"}, "notes": ["SiH2I2* is bound differently on the clean face (I to 1 Si), so the two faces' values are of unlike states."], "doubts": ["Some of these results are doubtful; see the notes after them."], "notes_on_the_results": {"doubts": ["In rev-vdW-DF2 1 of 5 starts of SiH2I2* on the clean face didn't stay as they were. The lowest of those became SiHI2* + H*, 1.28 eV below the given state, which may be short-lived.", "On PET-MAD 29 of 112 starts of SiH2I2* on the clean face broke up, so it may split as it lands. Its state is only the lowest that stayed whole."]}, "run_times": ["a search for a fragment's layers with the learned potential PET-MAD (132 atoms): 5,184 s on 16 vCPUs (AMD EPYC).", "anneals by molecular dynamics, and relaxations with a learned potential, and not DFT (108 atoms): 85 s on one shared H100.", "relaxations with a learned potential, and not DFT, 2 runs (108 to 113 atoms): 2 to 18 s each on one shared H100.", "rev-vdW-DF2 relaxation of a slab in our DFT code, 9 runs (108 to 113 atoms): 117 to 997 s each on 16 vCPUs (AMD EPYC, Intel Xeon).", "rev-vdW-DF2 single point on a slab in our DFT code, with a search for lower electronic states, 4 runs (108 to 113 atoms): 28 to 1,047 s each on 16 vCPUs (AMD EPYC, Intel Xeon).", "a search for a fragment's poses with the learned potential PET-MAD (113 atoms): 619 s on 16 vCPUs (AMD EPYC).", "r²SCAN+rVV10 single point on a slab in our DFT code, with a search for lower electronic states, 2 runs (108 to 113 atoms): 169 to 228 s each on 16 vCPUs (AMD EPYC, Intel Xeon).", "optB88-vdW single point on a slab in our DFT code, with a search for lower electronic states, 2 runs (108 to 113 atoms): 51 to 82 s each on 16 vCPUs (AMD EPYC, Intel Xeon).", "RPBE single point on a slab in our DFT code, with a search for lower electronic states, 2 runs (108 to 113 atoms): 29 to 53 s each on 16 vCPUs (AMD EPYC, Intel Xeon).", "rev-vdW-DF2 force constants of an adsorbate by finite differences in our DFT code (113 atoms): 1,207 s on 16 vCPUs (Intel Xeon)."]}